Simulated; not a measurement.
{"formula": "RbNpCl6", "space_group": "P-31c", "property": "altermagnetism and spin splitting", "method": {"name": "r²SCAN+U (U = 1 eV on Np)", "program": "dft", "known_error": "Its classing of a given order agreed with a second analysis for all 137 antiferromagnets in our tests, so it is as sure as the calculated order and structure."}, "notes": ["These values belong to the calculated collinear order, which may well not be the real one, and another order would have others.", "The values leave out spin–orbit coupling.", "The remaining notes are on the crystal's structure and ground state.", "The moments on neptunium are the spins alone, without the orbital moment, which opposes the spin and is usually as large or larger. The real moments on neptunium, and their order, may be quite different, or they may vanish.", "With spin–orbit coupling a gap in r²SCAN+U is usually too narrow, so it needn't be nearer the real one than the gap without.", "r²SCAN+U can choose the wrong magnetic order, or give one to a crystal that really has none."], "caution": "Some of these results are doubtful; see the notes after them.", "structure": {"cell": {"a": 6.96, "c": 13.081}, "sites": [["Rb", "2c", "1/3", "2/3", 0.25], ["Np", "2b", 0, 0, 0], ["Cl", "12i", 0.0706, 0.3237, 0.6126]], "relaxed_in": "r²SCAN+U (U = 1 eV on Np)", "starting_structure": "a calculated one from the Alexandria database"}, "values": {"is_altermagnet": false, "largest_spin_moment_within_a_sphere_μB": 2.22, "best_other_order_less_best_altermagnet_meV_per_magnetic_atom": -0.5}, "ground_state": {"method": "r²SCAN+U", "program": "dft", "energy_above_hull_meV_per_atom": 29, "magnetic_order": "antiferromagnetic", "kind_of_order_is_decided_in_this_method": false}, "notes_on_the_results": {"notes": ["In the calculated order, spins are opposed in all of the Np–Np pairs at 6.54 Å and in 2/3 at 6.96 Å. The real crystal's pattern can be another.", "It isn't an altermagnet, since a translation takes one spin's atoms to the other's, which makes the two spins' bands the same at every k-point. Of the orders that were searched, the best altermagnet lies within 0.5 meV per Np of it, which is too close to rank. That compares the best order of each sort on the structure and k-points of the search's rougher runs, and so leaves out what each gains by relaxing.", "The remaining notes are on the crystal's structure and ground state.", "The magnetic order is undecided, since the lowest states are too close to rank with confidence.", "The gap depends on the order: in r²SCAN+U and on the same k-points, another state, with a net moment of 2.0 μB per formula unit, has a gap that is 0.10 eV narrower.", "The ground state's band edges weren't searched for again with spin–orbit coupling, so its gap with that may be too wide."]}}